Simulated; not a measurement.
{"formula": "CuCrO4", "space_group": "Imma", "property": "refractive index and optical absorption", "method": {"name": "r²SCAN+rVV10 by independent particles, moved to HSE06's gap, without excitons, local fields, phonons or spin–orbit coupling", "program": "dft", "known_error": "We have no test on magnets, and in our tests on 54 other crystals with direct gaps over 1.2 eV, it missed the refractive index measured below the gap by 3% on average."}, "notes": ["The onsets share the error of HSE06's gap. In our tests on nine magnetic oxides of copper, HSE06's gap was always wider than the measured one, by 1.4 eV on average.", "The remaining notes are on the crystal's structure and ground state.", "Without a U, the gap in r²SCAN+rVV10 of a compound with moments on an open d shell can be several times too narrow.", "r²SCAN+rVV10 can choose the wrong magnetic order, or give one to a crystal that really has none."], "caution": "Some of these results are doubtful; see the notes after them.", "values": {"refractive_index_at_long_wavelengths": 2.25, "electronic_permittivity": 5.06, "refractive_index_at_589_nm": 2.35, "refractive_index_at_589_nm_by_polarisation": {"along a": 2.43, "along b": 2.39, "along c": 2.22}, "birefringence_at_long_wavelengths": 0.17, "birefringence_at_589_nm": 0.208, "abbe_number": 17, "onset_of_direct_absorption_at_1_per_μm_eV": 3.49, "onset_above_band_gap_eV": 0.51, "onset_of_direct_absorption_at_10_per_μm_eV": 3.73, "direct_absorption_at_589_nm_per_μm": 0, "efficiency_of_an_ideal_solar_cell_0.5_μm_thick_by_direct_absorption_percent": 1.7}, "structure": {"cell": {"a": 5.484, "b": 5.809, "c": 8.68}, "sites": [["Cu", "4a", 0, 0, 0], ["Cr", "4e", 0, 0.25, 0.3823], ["O", "8h", 0, 0.0283, 0.2757], ["O", "8i", 0.236, 0.25, 0.0084]], "relaxed_in": "r²SCAN+rVV10", "starting_structure": "a calculated one from the Alexandria database"}, "ground_state": {"method": "r²SCAN+rVV10", "program": "dft", "energy_above_hull_meV_per_atom": 46, "magnetic_order": "antiferromagnetic"}, "notes_on_the_results": {"notes": ["Every transition is moved up by 2.18 eV, which makes the least direct gap 3.16 eV, as in HSE06. The band gap in HSE06 is 2.98 eV, and without phonons nothing is absorbed between the two.", "The transition across r²SCAN+rVV10's least direct gap is forbidden or nearly so: its Kane energy 2|p|²/m is under 0.01 eV. No transition at that point up to 3.0 eV higher has a mean Kane energy of 1 eV.", "Direct absorption that is under 1 per μm, but can still matter in a thick piece, begins at the least direct gap of 3.16 eV.", "Some polarisation reaches 1 per μm at 3.24 eV, and at 3.53 eV all of them do, a spread of 0.29 eV. By axis, it is first reached at 3.24 eV along a, 3.51 eV along b and 3.48 eV along c. In between, the strongest absorption falls back to 0.95 per μm, at 3.37 eV.", "Up to 10 eV, the mean ε₂, smoothed by 0.1 eV, has peaks of 1.7 at 4.0 eV, 6.1 at 5.2 eV, 7.8 at 6.4 eV and 5.0 at 8.2 eV.", "Sunlight (AM1.5G) offers 2.0 mA/cm² above the band gap of 2.98 eV, of which a film 500 nm thick on a mirror, with no reflection at its front, absorbs 0.7 by direct transitions. With only the radiative loss of a perfect absorber with that gap, a film's efficiency would be 1.7%. That is as uncertain as the absorption near the edge.", "The shift exceeds the gap that it corrects, so the strength of the absorption near the edge is uncertain. Where that absorption is strong, the index is uncertain too, even at long wavelengths. In a magnet one shift for all transitions is crude, and those within an ion's own shell, which colour many such crystals, are missing. Its magnetic order, with its orbitals, has less symmetry than the given structure, and so adds to any difference between polarisations. Domains, or warmth, would average that part out.", "The order of its spins splits polarisations that the given structure makes alike, so the spread of the onsets is unsure, and the birefringence may owe something to that order.", "The remaining notes are on the crystal's structure and ground state.", "The crystal's strongest bonds, judged by their lengths, formed layers before its relaxation, and now form a three-dimensional network.", "The crystal lies 46 meV per atom above another structure of this formula, in space group P2_1/m."]}, "run_times": {"this_property": ["HSE06 single point with band energies (24 atoms, 24 k-points, bands at 3 k-points, spin-polarised): 77 s on 16 vCPUs (AMD EPYC).", "r²SCAN+rVV10 single point with independent-particle optics (24 atoms, 192 k-points, 198 bands, k·p interpolation between the k-points, spin-polarised): 2.4 min on 16 vCPUs (AMD EPYC).", "r²SCAN+rVV10 single point with independent-particle optics (24 atoms, 192 k-points, 1 k-point for the optics, 50 empty bands, spin-polarised): 2.5 min on 16 vCPUs (AMD EPYC).", "Together these used 98 vCPU-minutes."]}}